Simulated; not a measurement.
{"formula": "CsPuHCl6", "space_group": "P1", "property": "refractive index and optical absorption", "method": {"name": "r²SCAN+rVV10 by independent particles, moved to HSE06's gap, without excitons, local fields, phonons or spin–orbit coupling", "program": "dft", "known_error": "We have no test on magnets, and in our tests on 54 other crystals with direct gaps over 1.2 eV, it missed the refractive index measured below the gap by 3% on average."}, "notes": ["Spin–orbit coupling, which is left out, splits a partly filled f shell, and may change the gap and this spectrum markedly.", "The onsets share the error of HSE06's gap. We have no test on such magnets, and in our tests on four magnetic dioxides of actinides HSE06 missed the measured gap by 0.3 eV on average.", "The remaining notes are on the crystal's structure and ground state.", "A partly filled 5f shell has several states in r²SCAN, and a calculation can end in one that is up to 0.1 eV per atom above the lowest, with another gap and another ranking of the magnetic orders.", "r²SCAN puts the filled 5f levels of plutonium too high and the empty ones too low, so the real gap may be much wider than r²SCAN's, as it was by 1.5 to 2 eV in our tests of three dioxides.", "r²SCAN+rVV10 can choose the wrong magnetic order, or give one to a crystal that really has none."], "caution": "Some of these results are doubtful; see the notes after them.", "values": {"refractive_index_at_long_wavelengths": 1.72, "electronic_permittivity": 2.95, "refractive_index_at_589_nm": 1.76, "refractive_index_at_589_nm_by_polarisation": {"at 48° from b": 1.69, "at 39° from a": 1.78, "at 33° from c": 1.8}, "birefringence_at_long_wavelengths": 0.1, "birefringence_at_589_nm": 0.11, "abbe_number": null, "onset_of_direct_absorption_at_1_per_μm_eV": 2.78, "onset_above_band_gap_eV": 0.06, "onset_of_direct_absorption_at_10_per_μm_eV": 3.99, "direct_absorption_at_589_nm_per_μm": 0, "efficiency_of_an_ideal_solar_cell_0.5_μm_thick_by_direct_absorption_percent": 5.2}, "structure": {"cell": {"a": 6.15, "b": 7.027, "c": 7.337, "alpha": 102.11, "beta": 89.98, "gamma": 115.1}, "sites": [["Cs", "1a", 0, 0, 0], ["Pu", "1a", 0.7863, 0.281, 0.5748], ["H", "1a", 0.3527, 0.5413, 0.4935], ["Cl", "1a", 0.0545, 0.4943, 0.8842], ["Cl", "1a", 0.1732, 0.5336, 0.3788], ["Cl", "1a", 0.4882, 0.02, 0.7457], ["Cl", "1a", 0.5658, 0.1347, 0.2436], ["Cl", "1a", 0.5968, 0.5545, 0.6593], ["Cl", "1a", 0.9935, 0.0307, 0.4931]], "relaxed_in": "r²SCAN+rVV10", "starting_structure": "a calculated one from the Alexandria database"}, "ground_state": {"method": "r²SCAN+rVV10", "program": "dft", "energy_above_hull_meV_per_atom": 61, "magnetic_order": "ferromagnetic", "kind_of_order_is_decided_in_this_method": false}, "notes_on_the_results": {"notes": ["Every transition is moved up by 1.52 eV, which makes the least direct gap 2.74 eV, as in HSE06. That is also its band gap, to within 0.02 eV.", "The transition across r²SCAN+rVV10's least direct gap, at Γ, is forbidden or nearly so: its Kane energy 2|p|²/m is under 0.01 eV. No transition at that point up to 3.0 eV higher has a mean Kane energy of 1 eV.", "Some polarisation reaches 1 per μm at 2.75 eV, and at 3.25 eV all of them do, a spread of 0.50 eV. The first polarisation lies at 19° from c and the last at 13° from b, 81° apart. In between, the strongest absorption falls back to 0.54 per μm, at 2.86 eV.", "Up to 10 eV, the mean ε₂, smoothed by 0.1 eV, has 5 peaks, of which the lowest in energy and the most prominent are 0.79 at 4.0 eV, 1.8 at 5.8 eV, 2.4 at 7.0 eV and 2.4 at 8.6 eV.", "The mean index rises by 0.0408 from 656 to 486 nm, for an Abbe number of 18.6, which doesn't count, since the crystal absorbs at or near those wavelengths.", "Sunlight (AM1.5G) offers 3.8 mA/cm² above the band gap of 2.72 eV, of which a film 500 nm thick on a mirror, with no reflection at its front, absorbs 2.4. With only the radiative loss of a perfect absorber with that gap, a film's efficiency would be 5.2%. That is as uncertain as the absorption near the edge.", "The shift exceeds the gap that it corrects, so the strength of the absorption near the edge is uncertain. Where that absorption is strong, the index is uncertain too, even at long wavelengths. In a magnet one shift for all transitions is crude, and those within an ion's own shell, which colour many such crystals, are missing. With Pu, spin–orbit coupling could lower the edge by anything from almost nothing to about 1.2 eV, and no value from this spectrum is corrected for that. If p, d or f levels of Pu form a band edge, spin–orbit coupling mixes them, which can brighten a weak or forbidden transition, though not one that parity forbids, and can shrink the spread between polarisations. r²SCAN+rVV10 misplaces the f levels of Pu, so the transitions from or to them are unreliable.", "The remaining notes are on the crystal's structure and ground state.", "The crystal's relaxation moved far from the starting structure.", "The ground state's moments on plutonium are the spins alone, without the orbital moments that spin–orbit coupling brings. The real moments on plutonium, and their order, may be quite different, or they may vanish.", "The magnetic order is undecided, since the lowest states are too close to rank with confidence."]}, "run_times": {"this_property": ["HSE06 single point with band energies, 2 runs (9 atoms, 36 k-points, bands at 7 k-points, spin-polarised): 7.0 to 19 min each on 16 vCPUs (Intel Xeon).", "PBEsol+U single point, 2 runs (9 atoms, 8 k-points, spin-polarised): 12 to 21 s each on 4 vCPUs (Intel Xeon).", "PBEsol+U search for the lowest filling of the orbitals (9 atoms, 8 k-points, spin-polarised, light settings): 28 s on 4 vCPUs (Intel Xeon).", "r²SCAN+rVV10 single point with independent-particle optics, 2 runs (9 atoms, 168 k-points, spin-polarised): 2.8 min (1 k-point for the optics, 27 empty bands) and 8.2 min (62 empty bands, k·p interpolation between the k-points) on 16 vCPUs (Intel Xeon).", "Together these used 10 vCPU-hours."]}}